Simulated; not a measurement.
{"formula": "Tl2PuSbSe4", "space_group": "P2/m", "property": "refractive index and optical absorption", "method": {"name": "r²SCAN+rVV10 by independent particles, moved to HSE06's gap, without excitons, local fields, phonons or spin–orbit coupling", "program": "dft", "known_error": "In our test on PbTe, whose gap spin–orbit coupling nearly closes, this method falsely made it a solar cell of 28% efficiency."}, "notes": ["In a magnet one shift for all transitions is crude, and those within an ion's own shell, which colour many such crystals, are missing. With Tl and Pu, spin–orbit coupling could lower the edge by anything from almost nothing to about 1.2 eV, and no value from this spectrum is corrected for that. If p, d or f levels of Tl, Pu and Sb form a band edge, spin–orbit coupling mixes them, which can brighten a weak or forbidden transition, though not one that parity forbids, and can shrink the spread between polarisations. r²SCAN+rVV10 misplaces the f levels of Pu, so the transitions from or to them are unreliable.", "Spin–orbit coupling, which is left out, splits a partly filled f shell, and may change the gap and this spectrum markedly.", "The onsets share the error of HSE06's gap. We have no test on such magnets, and in our tests on four magnetic dioxides of actinides HSE06 missed the measured gap by 0.3 eV on average.", "The remaining notes are on the crystal's structure and ground state.", "A partly filled 5f shell has several states in r²SCAN, and a calculation can end in one that is up to 0.1 eV per atom above the lowest, with another gap and another ranking of the magnetic orders.", "r²SCAN puts the filled 5f levels of plutonium too high and the empty ones too low, so the real gap may be much wider than r²SCAN's.", "The ground state's two gaps alone don't show whether spin–orbit coupling has inverted the bands.", "With spin–orbit coupling a gap in r²SCAN+rVV10 is usually too narrow, unless the bands are inverted, so it needn't be nearer the real one than the gap without.", "r²SCAN+rVV10 can choose the wrong magnetic order, or give one to a crystal that really has none."], "caution": "Some of these results are doubtful; see the notes after them.", "structure": {"cell": {"a": 7.316, "b": 4.225, "c": 7.923, "beta": 107.89}, "sites": [["Tl", "1a", 0, 0, 0], ["Tl", "1e", 0.5, 0.5, 0], ["Pu", "1f", 0, 0.5, 0.5], ["Sb", "1g", 0.5, 0, 0.5], ["Se", "2m", 0.2386, 0, 0.7097], ["Se", "2n", 0.2654, 0.5, 0.2901]], "relaxed_in": "r²SCAN+rVV10", "starting_structure": "a calculated one from the Alexandria database"}, "values": {"refractive_index_at_long_wavelengths": 3.49, "electronic_permittivity": 12.1, "refractive_index_at_589_nm": 4.42, "refractive_index_at_589_nm_by_polarisation": {"at 30° from a": 4.24, "at 48° from c": 4.46, "along b": 4.56}, "birefringence_at_long_wavelengths": 0.098, "birefringence_at_589_nm": 0.318, "abbe_number": null, "onset_of_direct_absorption_at_1_per_μm_eV": 1.37, "onset_above_band_gap_eV": 0.31, "onset_of_direct_absorption_at_10_per_μm_eV": 1.9, "direct_absorption_at_589_nm_per_μm": 17, "efficiency_of_an_ideal_solar_cell_0.5_μm_thick_by_direct_absorption_percent": 24.6}, "ground_state": {"method": "r²SCAN+rVV10", "program": "dft", "energy_above_hull_meV_per_atom": 6, "magnetic_order": "antiferromagnetic"}, "notes_on_the_results": {"notes": ["Spin–orbit coupling takes much of r²SCAN+rVV10's gap, so this spectrum, which lacks it, may be far from the real one.", "Every transition is moved up by 0.37 eV, which makes the least direct gap 1.10 eV, as in HSE06. The band gap in HSE06 is 1.06 eV, and without phonons nothing is absorbed between the two.", "The transition across r²SCAN+rVV10's least direct gap is forbidden or nearly so: its Kane energy 2|p|²/m is under 0.01 eV. The first transition at that point whose mean Kane energy is 1 eV or more lies 0.47 eV higher.", "Some polarisation reaches 1 per μm at 1.31 eV, and at 1.45 eV all of them do, a spread of 0.14 eV. The first polarisation lies along b and the last at 32° from a, 90° apart.", "Up to 8 eV, the mean ε₂, smoothed by 0.1 eV, has a peak of 19 at 3.0 eV.", "Light of 589 nm lies above the direct gap, so the index there is the real part of a complex one, which we haven't tested and which can change fast with the wavelength. The mean index rises by 0.2787 from 656 to 486 nm, for an Abbe number of 12.3, which doesn't count, since the crystal absorbs at or near those wavelengths.", "Sunlight (AM1.5G) offers 45.3 mA/cm² above the band gap of 1.06 eV, of which a film 500 nm thick on a mirror, with no reflection at its front, absorbs 35.2. With only the radiative loss of a perfect absorber with that gap, a film's efficiency would be 24.6%.", "The remaining notes are on the crystal's structure and ground state.", "The ground state's moments on plutonium are the spins alone, without the orbital moments that spin–orbit coupling brings. The real moments on plutonium, and their order, may be quite different, or they may vanish."]}, "run_times": {"this_property": ["HSE06 single point with band energies (16 atoms, 3×3×3 k-mesh, bands at 9 k-points, spin-polarised): 17 min on 16 vCPUs (Intel Xeon).", "HSE06 single point with band energies (16 atoms, 3×3×3 k-mesh, bands at 9 k-points, spin-polarised): 6.8 min on 32 vCPUs (AMD EPYC).", "PBEsol+U single point, 2 runs (16 atoms, 6 k-points, spin-polarised): 17 to 18 s each on 4 vCPUs.", "PBEsol+U search for the lowest filling of the orbitals (16 atoms, 6 k-points, spin-polarised, light settings): 54 s on 4 vCPUs (AMD EPYC).", "r²SCAN+rVV10 single point with independent-particle optics, 2 runs (16 atoms, 100 k-points, spin-polarised): 2.5 min (1 k-point for the optics, 50 empty bands) and 30 min (107 empty bands, k·p interpolation between the k-points) on 16 vCPUs (Intel Xeon).", "Together these used 17 vCPU-hours."]}}